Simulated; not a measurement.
{"formula": "IrIn3", "space_group": "P4_2/mnm", "property": "core-level shift in X-ray photoemission", "of": {"line": "In 3d", "reference": "indium, in space group 139"}, "method": {"name": "r²SCAN without spin–orbit coupling, with a core electron lifted to the Fermi level on one atom in a supercell of 32 atoms, and the valence electrons relaxed (ΔSCF). Our own script subtracts the reference crystal's result", "program": "VASP 6.6.1", "known_error": "In our tests on 43 lines of metals it missed the measured shifts by 0.3 eV on average, and Pd's and Pt's in intermetallics were about 0.6 too high."}, "notes": ["The sites of In are numbered as the structure lists them, and a value without a site is the mean over its atoms.", "A positive shift is a higher binding energy than the reference's. The initial-state part is from the level's depth in the ground state, and the screening part is positive where the hole is screened less well than in the reference. Satellites, vibrations and surfaces are left out.", "The level's depth is from the crystal's own cell, and the screening part from two runs of the supercell with the same settings, with the hole and without. There the hole's atom is a species of its own, and the others may have softer PAW files.", "The reference was calculated at its measured structure."], "structure": {"cell": {"a": 7.039, "c": 7.262}, "sites": [["Ir", "4f", 0.158, 0.158, 0], ["In", "4c", 0, 0.5, 0], ["In", "8j", 0.3501, 0.3501, 0.2572]], "relaxed_in": "r²SCAN", "starting_structure": "a calculated one from the Materials Project"}, "values": {"binding_energy_from_the_fermi_level_eV": 444.36, "binding_energy_shift_eV": 0.46, "initial_state_part_eV": 0.33, "screening_part_eV": 0.13, "binding_energy_from_the_fermi_level_by_site_eV": {"In1": 444.42, "In2": 444.33}, "binding_energy_shift_by_site_eV": {"In1": 0.52, "In2": 0.43}, "initial_state_part_by_site_eV": {"In1": 0.44, "In2": 0.28}, "screening_part_by_site_eV": {"In1": 0.09, "In2": 0.16}, "counted_from": "the Fermi level", "reference_counted_from": "the Fermi level"}, "ground_state": {"method": "r²SCAN", "program": "our DFT code", "energy_above_hull_meV_per_atom": 0, "magnetic_order": "none"}, "run_times": {"this_property": ["VASP, r²SCAN ground state with its core levels, 2 runs: 42 s (1 atom, 20×20×20 k-mesh) and 14 min (16 atoms, 250 k-points) on 16 vCPUs (AMD EPYC).", "VASP, r²SCAN ΔSCF core-level binding energy from a ground state and a core-hole run, 3 runs (75 k-points): from 4.8 min (27 atoms) to 17 min (32 atoms) on 16 vCPUs (AMD EPYC), summing to 31 min.", "Together these used 12 vCPU-hours.", "Its runs, timed or not, include those on its reference."]}}